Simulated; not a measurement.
{"material": "amorphous Zr₀.₈Mg₀.₂O₁.₈ on monolayer MoS₂", "family": "amorphous insulators on monolayer channels", "design": {"channel": "MoS2", "host": "Zr", "guest": "Mg", "share": 0.2, "nitrogen": 0}, "what": "one cell of amorphous Zr₀.₈Mg₀.₂O₁.₈", "formula": "Mg7Zr28O63", "method": "Quenched from the melt with the learned potential PET-MAD, which also gave the vibrations, and relaxed with its cell in r²SCAN (our DFT code). The gap with vibrations is from one snapshot, so its difference from the gap at rest is noisy. A gap is at Γ. It passes over one filled level for every 20 anions, and up to as many empty ones that are spread over fewer than ten atoms. The optical permittivity is from r²SCAN in VASP.", "check_against_measurements": {"summary": "This method failed its check, against 20 barriers for holes by photoemission on MoS₂ and WS₂ of one or more layers. A change of insulator was 1.31 eV off (root mean square), where 0.5 was allowed and predicting no change gives 1.28. The values were 1.0 eV off, and the worst, one each of TiO₂ and ZnO, 2.5 eV. Three changes of channel on silica were 0.95 eV off, against 0.57. Six conduction edges by internal photoemission were from 0.4 eV too low to 1.4 eV too high. These figures are from before hydrogen was tethered to the anions in the melt. The channel's gap, which the barrier for electrons subtracts, is unchecked, as are the density, the permittivity and the bonds.", "properties": {}}, "caveats": ["By our own rule, a cell is partly crystallised if its cations' strongest Bragg peak is over half a perfect crystal's. Glassy ones have 0.15 to 0.4 of it, and some lie between.", "The hybrid's gaps of these glasses can miss those of real films by about 2 eV either way. Silica's is 9.9 eV against a measured 8.9 (Afanas'ev and Stesmans, 2000)."], "quench_ps": 14.1, "partly_crystallised": false, "density_g_cm3": 4.989, "optical_permittivity_zz": 4.296, "gap_ev": {"r2scan": 4.338, "hse06": 5.417, "dielectric_dependent_pbe0": 6.021, "dielectric_dependent_pbe0_with_vibrations": 5.746}, "cations": {"Mg": {"anions_around": 5.429, "median_bond_angstrom": 2.061}, "Zr": {"anions_around": 6.25, "median_bond_angstrom": 2.12}}, "largest_force_left_ev_angstrom": 0.02, "structure_from_learned_potential": {"lattice_angstrom": [[10.842, 0.0, 0.0], [0.0, 10.842, 0.0], [0.0, 0.0, 10.842]], "sites_fractional": [["Mg", 0.22, 0.7935, 0.88], ["O", 0.0441, 0.4447, 0.8469], ["O", 0.8297, 0.3337, 0.8545], ["O", 0.5313, 0.5867, 0.1686], ["Zr", 0.7464, 0.0585, 0.6737], ["Zr", 0.1021, 0.3181, 0.4654], ["Zr", 0.2818, 0.739, 0.5649], ["Zr", 0.1866, 0.021, 0.6493], ["O", 0.8573, 0.6003, 0.4099], ["O", 0.1589, 0.177, 0.7625], ["O", 0.922, 0.1097, 0.6912], ["Zr", 0.715, 0.6579, 0.7862], ["O", 0.9995, 0.3638, 0.6112], ["O", 0.3966, 0.8411, 0.4565], ["O", 0.5236, 0.8307, 0.1469], ["Zr", 0.9709, 0.7595, 0.1238], ["Zr", 0.0828, 0.9779, 0.3619], ["O", 0.7005, 0.0723, 0.4936], ["Mg", 0.1174, 0.5088, 0.6889], ["Zr", 0.8888, 0.4779, 0.9669], ["O", 0.9375, 0.8812, 0.9833], ["O", 0.4661, 0.3955, 0.7362], ["O", 0.0567, 0.7768, 0.2939], ["O", 0.5492, 0.3859, 0.4728], ["Zr", 0.9445, 0.8208, 0.8032], ["Mg", 0.4064, 0.5663, 0.7829], ["O", 0.4764, 0.1399, 0.41], ["O", 0.5788, 0.9504, 0.674], ["Zr", 0.3403, 0.9138, 0.1242], ["Mg", 0.2022, 0.6283, 0.2689], ["Mg", 0.6259, 0.2514, 0.3679], ["O", 0.3328, 0.6054, 0.3943], ["O", 0.39, 0.6013, 0.6138], ["O", 0.1393, 0.8828, 0.5193], ["Zr", 0.4477, 0.4384, 0.1035], ["Zr", 0.633, 0.365, 0.808], ["O", 0.3141, 0.8557, 0.712], ["Zr", 0.9144, 0.1936, 0.1279], ["O", 0.1236, 0.7011, 0.0295], ["O", 0.0814, 0.4925, 0.3445], ["Zr", 0.9058, 0.4634, 0.2675], ["O", 0.8998, 0.6502, 0.8702], ["O", 0.8278, 0.3587, 0.1171], ["O", 0.1186, 0.1265, 0.4856], ["O", 0.2385, 0.3832, 0.6017], ["Zr", 0.5237, 0.7048, 0.0064], ["Zr", 0.9823, 0.2622, 0.7748], ["O", 0.8767, 0.6038, 0.1361], ["O", 0.9053, 0.9067, 0.4409], ["O", 0.7038, 0.1353, 0.2426], ["O", 0.0034, 0.2864, 0.2868], ["O", 0.4431, 0.0724, 0.1447], ["Zr", 0.3818, 0.4566, 0.4982], ["O", 0.8624, 0.738, 0.6449], ["Zr", 0.6974, 0.5077, 0.4847], ["Zr", 0.9633, 0.7297, 0.4858], ["O", 0.3709, 0.1231, 0.8639], ["O", 0.9535, 0.0464, 0.2465], ["O", 0.5568, 0.3157, 0.9811], ["O", 0.6081, 0.8859, 0.3692], ["O", 0.6563, 0.1968, 0.7363], ["O", 0.7859, 0.9156, 0.8026], ["O", 0.388, 0.8343, 0.9482], ["O", 0.5388, 0.6959, 0.8036], ["O", 0.2733, 0.3278, 0.3701], ["Zr", 0.4862, 0.7342, 0.3126], ["O", 0.2765, 0.4926, 0.1513], ["Zr", 0.768, 0.9755, 0.328], ["Mg", 0.156, 0.3736, 0.2114], ["O", 0.1103, 0.6472, 0.5674], ["Zr", 0.5958, 0.1618, 0.0794], ["O", 0.3142, 0.7621, 0.22], ["Zr", 0.1902, 0.513, 0.9672], ["O", 0.7775, 0.1128, 0.0257], ["O", 0.2217, 0.6158, 0.8067], ["O", 0.7035, 0.5048, 0.6727], ["Zr", 0.3505, 0.1748, 0.2796], ["O", 0.5905, 0.6359, 0.429], ["O", 0.2076, 0.9814, 0.0133], ["Zr", 0.7502, 0.9244, 0.0003], ["O", 0.4067, 0.5573, 0.9614], ["O", 0.5822, 0.0073, 0.9494], ["O", 0.501, 0.292, 0.2152], ["O", 0.6965, 0.7514, 0.9655], ["O", 0.1018, 0.9011, 0.7772], ["O", 0.2487, 0.0098, 0.2813], ["O", 0.2336, 0.2284, 0.1384], ["Mg", 0.3275, 0.2771, 0.7515], ["O", 0.2696, 0.3485, 0.9211], ["O", 0.7685, 0.3796, 0.3681], ["Zr", 0.2097, 0.1622, 0.9668], ["O", 0.0465, 0.4499, 0.0832], ["O", 0.0207, 0.1966, 0.9733], ["Zr", 0.4488, 0.9687, 0.8093], ["O", 0.3627, 0.0663, 0.6262], ["O", 0.7989, 0.866, 0.1769], ["Zr", 0.5091, 0.9875, 0.503], ["O", 0.6949, 0.5195, 0.9133]]}, "structure_after_r2scan": {"lattice_angstrom": [[10.943, -0.035, 0.088], [-0.035, 10.407, -0.042], [0.088, -0.042, 10.911]], "sites_fractional": [["Mg", 0.2044, 0.8054, 0.9129], ["O", 0.0434, 0.4431, 0.8575], ["O", 0.8301, 0.3408, 0.8656], ["O", 0.5104, 0.5695, 0.1677], ["Zr", 0.7497, 0.0488, 0.6613], ["Zr", 0.1114, 0.334, 0.4782], ["Zr", 0.269, 0.7367, 0.5485], ["Zr", 0.1961, 0.0314, 0.649], ["O", 0.8458, 0.6078, 0.4072], ["O", 0.1557, 0.1876, 0.7663], ["O", 0.9296, 0.0638, 0.7232], ["Zr", 0.719, 0.6805, 0.7898], ["O", 0.9988, 0.3588, 0.6256], ["O", 0.3752, 0.8439, 0.4307], ["O", 0.5242, 0.8271, 0.1602], ["Zr", 0.9736, 0.7918, 0.1361], ["Zr", 0.0786, 0.9974, 0.3624], ["O", 0.7255, 0.084, 0.4867], ["Mg", 0.1113, 0.5157, 0.7019], ["Zr", 0.8859, 0.4914, 0.9719], ["O", 0.9361, 0.8905, 0.9714], ["O", 0.468, 0.4021, 0.727], ["O", 0.0636, 0.7716, 0.3026], ["O", 0.5601, 0.3599, 0.4881], ["Zr", 0.9514, 0.8504, 0.7887], ["Mg", 0.403, 0.5833, 0.7844], ["O", 0.5032, 0.1099, 0.3887], ["O", 0.5756, 0.9675, 0.6703], ["Zr", 0.3398, 0.9166, 0.1361], ["Mg", 0.1929, 0.6257, 0.2684], ["Mg", 0.6511, 0.2312, 0.3835], ["O", 0.3146, 0.6033, 0.4027], ["O", 0.388, 0.6173, 0.6171], ["O", 0.1306, 0.8909, 0.5192], ["Zr", 0.4184, 0.4113, 0.0846], ["Zr", 0.6344, 0.3721, 0.8025], ["O", 0.3421, 0.8855, 0.6645], ["Zr", 0.9158, 0.1796, 0.1295], ["O", 0.1136, 0.7033, 0.04], ["O", 0.0751, 0.4821, 0.348], ["Zr", 0.9047, 0.464, 0.2625], ["O", 0.8985, 0.6614, 0.8548], ["O", 0.8247, 0.3585, 0.1209], ["O", 0.1049, 0.1383, 0.4943], ["O", 0.2397, 0.398, 0.6057], ["Zr", 0.5231, 0.6937, 0.0208], ["Zr", 0.9734, 0.2537, 0.7844], ["O", 0.8825, 0.619, 0.1425], ["O", 0.9027, 0.9143, 0.4221], ["O", 0.7221, 0.1265, 0.2391], ["O", 0.0088, 0.2614, 0.2771], ["O", 0.4541, 0.0703, 0.1441], ["Zr", 0.4014, 0.4598, 0.507], ["O", 0.8664, 0.766, 0.6362], ["Zr", 0.6971, 0.5, 0.4863], ["Zr", 0.9639, 0.7343, 0.4798], ["O", 0.3532, 0.089, 0.8414], ["O", 0.9884, 0.0074, 0.2017], ["O", 0.5493, 0.3044, 0.9663], ["O", 0.604, 0.8571, 0.4008], ["O", 0.6973, 0.2132, 0.7162], ["O", 0.7631, 0.894, 0.8029], ["O", 0.3802, 0.8258, 0.9614], ["O", 0.5356, 0.7283, 0.809], ["O", 0.2844, 0.33, 0.3786], ["Zr", 0.4753, 0.7173, 0.3119], ["O", 0.2614, 0.4956, 0.1477], ["Zr", 0.7437, 0.9565, 0.3347], ["Mg", 0.1527, 0.3603, 0.2085], ["O", 0.1, 0.6439, 0.5699], ["Zr", 0.6044, 0.1679, 0.0837], ["O", 0.3129, 0.7515, 0.2141], ["Zr", 0.1819, 0.5193, 0.972], ["O", 0.778, 0.1181, 0.0152], ["O", 0.2186, 0.6269, 0.816], ["O", 0.7027, 0.521, 0.6714], ["Zr", 0.3702, 0.1814, 0.288], ["O", 0.5547, 0.5947, 0.4318], ["O", 0.2043, 0.9769, 0.0273], ["Zr", 0.7501, 0.9234, 0.9956], ["O", 0.4049, 0.5545, 0.9581], ["O", 0.5817, 0.0064, 0.9497], ["O", 0.5127, 0.2975, 0.2105], ["O", 0.6943, 0.7429, 0.9798], ["O", 0.1265, 0.8985, 0.7792], ["O", 0.2502, 0.0239, 0.2868], ["O", 0.2735, 0.241, 0.1294], ["Mg", 0.329, 0.2768, 0.7388], ["O", 0.2795, 0.3489, 0.9219], ["O", 0.7805, 0.3709, 0.3752], ["Zr", 0.2136, 0.1587, 0.9612], ["O", 0.0387, 0.4475, 0.0891], ["O", 0.0274, 0.1915, 0.9766], ["Zr", 0.4642, 0.9352, 0.8219], ["O", 0.3473, 0.1193, 0.5861], ["O", 0.7927, 0.8682, 0.1731], ["Zr", 0.4732, 0.9794, 0.5174], ["O", 0.6872, 0.5261, 0.9093]]}, "run_times": ["r²SCAN and HSE06 on the channel in our DFT code, 2 runs (3 to 12 atoms): 8 to 30 s each on 16 vCPUs (AMD EPYC, Intel Xeon).", "melt, quench and vibrations of the glass with PET-MAD, 6 runs (98 atoms): 1,348 to 2,539 s each on 4 vCPUs (AMD EPYC).", "r²SCAN relaxation of the glass in our DFT code, 6 runs (98 atoms): 128 to 372 s each on 16 vCPUs (AMD EPYC, Intel Xeon).", "levels of the glass in our DFT code, once with HSE06 and twice with dielectric-dependent PBE0, 6 runs (98 atoms): 221 to 658 s each on 16 vCPUs (AMD EPYC, Intel Xeon).", "melt and quench of the film with PET-MAD, 16 runs (124 atoms): 1,217 to 3,455 s each on 4 vCPUs (AMD EPYC, Intel Xeon).", "relaxation of the sheet on the film with PET-MAD and D3, 16 runs (160 atoms): 345 to 771 s each on 4 vCPUs (AMD EPYC, Intel Xeon).", "r²SCAN+rVV10 relaxation of the stack in our DFT code, 16 runs (160 atoms): 58 to 186 s each on 16 vCPUs (AMD EPYC, Intel Xeon)."]}